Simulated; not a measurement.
{"formula": "Zr2GaP", "space_group": "Cmcm", "property": "optical response and colour of a metal", "method": {"name": "r²SCAN", "program": "dft", "known_error": "In our tests on 21 metals, its reflectance near 633 nm missed the measured one by 4 percentage points in the median, but by 19 to 28 in copper, TiN and AuAl₂, and in an earlier test by 38 in VN."}, "notes": ["The spectrum is that of independent particles, without local fields or spin–orbit coupling. The free electrons' damping isn't calculated, but taken as 0.1 eV. The transitions between bands are smeared by 0.1 eV, and their lifetimes, which would smooth peaks and dips, are left out.", "A reflectance is a flat surface's at normal incidence, and the colour is that of its mirror reflection in daylight. They and ε are means over polarisations. The film is free-standing and has that mean ε, and the sunlight is AM1.5G. The sphere is far smaller than the wavelength, and a value for a range is a mean over photon energy.", "The lowest plasmon is taken as the first energy at which ε₁ rises through zero with an ε₂ under 2, or under 5 if that zero is sharp. The strongest peak of energy loss can lie far higher. Over 8 eV ε₁ often grazes zero, so the plasmon can be many eV wide, and another zero could have counted. Its energy hasn't been tested against measurement."], "values": {"unscreened_plasma_energy_of_free_electrons_eV": 3.49, "least_unscreened_plasma_energy_over_polarisations_eV": 3.08, "polarisation_of_plasmon_and_onset": "along c", "lowest_plasmon_eV": 17.63, "interband_onset_eV": null, "reflectance_percent": {"450 nm": 46, "550 nm": 46, "633 nm": 45, "650 nm": 45}, "permittivity_at_633_nm": {"ε1": 4.7, "ε2": 15}, "interband_ε2": {"0.5 eV": 54, "0.75 eV": 37, "1 eV": 25, "1.25 eV": 20, "1.5 eV": 17, "2 eV": 15, "3 eV": 12, "5 eV": 11}, "colour_CIELAB": {"L*": 73, "a*": -2, "b*": 0, "C*": 2}, "sunlight_absorbed_by_an_opaque_piece_percent": 48, "daylight_through_a_10_nm_film_percent": 28, "width_of_hyperbolic_range_eV": 0.0, "absorption_of_a_small_sphere_in_water_um2_per_um3": {"400 to 700 nm": 15, "700 to 1350 nm": 7.5}, "mean_interband_ε2_from_800_to_2500_nm": 29}, "structure": {"cell": {"a": 3.856, "b": 20.653, "c": 3.808}, "sites": [["Zr", "4c", 0, 0.0673, 0.25], ["Zr", "4c", 0, 0.3131, 0.25], ["Ga", "4c", 0, 0.4569, 0.25], ["P", "4c", 0, 0.1892, 0.25]], "relaxed_in": "r²SCAN", "starting_structure": "a guess, made by putting other elements into another crystal's structure, and relaxing or resizing it with learned potentials"}, "ground_state": {"method": "r²SCAN", "program": "dft", "energy_above_hull_meV_per_atom": 0, "magnetic_order": "none"}, "notes_on_the_results": {"notes": ["The free electrons' plasma energy is 3.49 eV (3.3 along a, 3.1 along b and 4.1 along c). The plasmon is given for light polarised along c, where the crystal conducts best. That polarisation's ε₁ first rises through zero at 1.51 eV, but with an ε₂ of 11 that is too damped to count as a plasmon. The lowest zero that is sharp, or has little loss, is the plasmon at 17.63 eV.", "For light polarised along c, the ε₂ of the transitions between bands is already over 1 at 0.3 eV, the lowest energy that is looked at, so no onset is given. A clear window, in which it stays under 1 just above the plasmon, is looked for only where the plasmon lies under 5 eV.", "At 633 nm, by axis, ε is 4.7 + 14i along a, 3.2 + 19i along b and 6.2 + 12i along c. Depending on the polarisation, it reflects 43% along a, 51% along b and 40% along c, a contrast of 11 points.", "The absorption of a small sphere of it in water has no strong, clear peak between 0.5 and 5 eV, but rises to 42 μm² per μm³ by 5 eV. The sphere's plasmon needs ε₁ near −3.5 and a small ε₂.", "From 2.68 eV to 3.55 eV, ε₁ is negative for one polarisation and positive for another, and that is the widest of several such stretches. But to count as hyperbolic it has to be larger in size than ε₂ in both, and no such range is 0.05 eV wide. Within that stretch it comes nearest at 3.36 eV, where ε is 2.4 + 11i along a, −2.2 + 11i along b and 4.4 + 9.1i along c."]}, "run_times": {"this_property": ["r²SCAN single point with independent-particle optics (8 atoms, 480 k-points, 109 bands, k·p interpolation between the k-points): 90 s on 4 vCPUs (AMD EPYC)."]}}